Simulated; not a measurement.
{"series": "Responses to fields and strains: AlN with 12 X on cation sites and 12 Sn on cation sites, in a cell of 48 formula units, stress-free", "what_changes": "the element X", "about": "These values are gathered from the members' own records, and the series may have further members that aren't given here. A pair of members is compared in the methods that have both. The methods disagree on it if two put it in opposite orders, each by more than any stated margin, and it's otherwise too close to tell if one is within that margin. Signs are counted likewise. A percentage is null where the mean size is within the margin. Agreement between methods doesn't show that they're right.", "quantities": [{"quantity": "the wurtzite phase's static permittivity along c", "methods_and_checks": ["DFT, for one domain at 0 K, from structures that the learned potential PET-MAD proposed. Each functional has its own relaxations. Against measurements, the static permittivity of stress-free cells in r²SCAN+rVV10 had errors of −35 to +15% (9 values) in AlN and its alloys."], "members": [{"member": "Be", "r²SCAN+rVV10": 12.22, "r²SCAN": 12.27, "PBEsol": 12.95, "LDA": 12.57, "HSE06": 11.92}, {"member": "Mg", "r²SCAN+rVV10": 10.8, "r²SCAN": 10.81, "PBEsol": 11.72, "LDA": 11.35, "HSE06": 10.51}, {"member": "Ca", "note": "Its own record lists a doubt. In PBEsol and LDA the wurtzite phase's gap is under 0.6 eV, where a functional's error in the gap can weigh heavily on the responses.", "r²SCAN+rVV10": 12.13, "r²SCAN": 12.13, "PBEsol": 13.13, "LDA": 12.79, "HSE06": 11.65}, {"member": "Sr", "note": "Its own record lists a doubt. In r²SCAN+rVV10 and r²SCAN the wurtzite phase's gap is under 0.6 eV, where a functional's error in the gap can weigh heavily on the responses.", "r²SCAN+rVV10": 13.61, "r²SCAN": 13.93, "HSE06": 13.67}, {"member": "Zn", "note": "Its own record lists a doubt. In PBEsol the wurtzite phase's gap is under 0.6 eV, where a functional's error in the gap can weigh heavily on the responses.", "r²SCAN+rVV10": 11.72, "r²SCAN": 11.76, "PBEsol": 12.85, "LDA": 12.31, "HSE06": 11.24}], "agreement": {"margin": 0.05, "all methods": {"on_each_member's_sign": {"agree": 5, "disagree": 0}, "on_each_pair's_order": {"agree": 9, "disagree": 1}}, "r²SCAN against r²SCAN+rVV10": {"on_each_member's_sign": {"agree": 5, "disagree": 0}, "on_each_pair's_order": {"agree": 10, "disagree": 0}, "mean_difference": 0.084, "mean_absolute_difference_as_percent_of_the_mean_size": 0.7, "mean_absolute_difference_in_changes_between_members_as_percent_of_their_mean_size": 11.1}, "HSE06 against r²SCAN+rVV10": {"on_each_member's_sign": {"agree": 5, "disagree": 0}, "on_each_pair's_order": {"agree": 10, "disagree": 0}, "mean_difference": -0.298, "mean_absolute_difference_as_percent_of_the_mean_size": 2.7, "mean_absolute_difference_in_changes_between_members_as_percent_of_their_mean_size": 20.8}, "PBEsol against r²SCAN+rVV10": {"on_each_member's_sign": {"agree": 4, "disagree": 0}, "on_each_pair's_order": {"agree": 5, "disagree": 1}, "mean_difference": 0.945, "mean_absolute_difference_as_percent_of_the_mean_size": 8.1, "mean_absolute_difference_in_changes_between_members_as_percent_of_their_mean_size": 27.4}, "LDA against r²SCAN+rVV10": {"on_each_member's_sign": {"agree": 4, "disagree": 0}, "on_each_pair's_order": {"agree": 5, "disagree": 1}, "mean_difference": 0.537, "mean_absolute_difference_as_percent_of_the_mean_size": 4.6, "mean_absolute_difference_in_changes_between_members_as_percent_of_their_mean_size": 20.8}}}, {"quantity": "the wurtzite phase's e33, in C/m²", "methods_and_checks": ["DFT, for one domain at 0 K, from structures that the learned potential PET-MAD proposed. Each functional has its own relaxations. Against measurements, the constants e of stress-free cells in r²SCAN+rVV10 had errors of −13 to +24% (14 values) in AlN and its alloys."], "members": [{"member": "Be", "r²SCAN+rVV10": 1.62, "r²SCAN": 1.56, "PBEsol": 1.63, "LDA": 1.72, "HSE06": 1.6}, {"member": "Mg", "r²SCAN+rVV10": 1.6, "r²SCAN": 1.53, "PBEsol": 1.6, "LDA": 1.68, "HSE06": 1.56}, {"member": "Ca", "note": "Its own record lists a doubt. In PBEsol and LDA the wurtzite phase's gap is under 0.6 eV, where a functional's error in the gap can weigh heavily on the responses.", "r²SCAN+rVV10": 1.62, "r²SCAN": 1.54, "PBEsol": 1.62, "LDA": 1.73, "HSE06": 1.54}, {"member": "Sr", "note": "Its own record lists a doubt. In r²SCAN+rVV10 and r²SCAN the wurtzite phase's gap is under 0.6 eV, where a functional's error in the gap can weigh heavily on the responses.", "r²SCAN+rVV10": 1.33, "r²SCAN": 1.33, "HSE06": 1.46}, {"member": "Zn", "note": "Its own record lists a doubt. In PBEsol the wurtzite phase's gap is under 0.6 eV, where a functional's error in the gap can weigh heavily on the responses.", "r²SCAN+rVV10": 1.36, "r²SCAN": 1.29, "PBEsol": 1.34, "LDA": 1.41, "HSE06": 1.32}], "agreement": {"margin": 0.015, "all methods": {"on_each_member's_sign": {"agree": 5, "disagree": 0}, "on_each_pair's_order": {"agree": 7, "disagree": 2, "too_close_to_tell": 1}}, "r²SCAN against r²SCAN+rVV10": {"on_each_member's_sign": {"agree": 5, "disagree": 0}, "on_each_pair's_order": {"agree": 7, "disagree": 1, "too_close_to_tell": 2}, "mean_difference": -0.056, "mean_absolute_difference_as_percent_of_the_mean_size": 3.7, "mean_absolute_difference_in_changes_between_members_as_percent_of_their_mean_size": 20.2}, "HSE06 against r²SCAN+rVV10": {"on_each_member's_sign": {"agree": 5, "disagree": 0}, "on_each_pair's_order": {"agree": 7, "disagree": 2, "too_close_to_tell": 1}, "mean_difference": -0.01, "mean_absolute_difference_as_percent_of_the_mean_size": 4.1, "mean_absolute_difference_in_changes_between_members_as_percent_of_their_mean_size": 52.4}, "PBEsol against r²SCAN+rVV10": {"on_each_member's_sign": {"agree": 4, "disagree": 0}, "on_each_pair's_order": {"agree": 5, "disagree": 0, "too_close_to_tell": 1}, "mean_difference": -0.0025, "mean_absolute_difference_as_percent_of_the_mean_size": 0.5, "mean_absolute_difference_in_changes_between_members_as_percent_of_their_mean_size": 11.2}, "LDA against r²SCAN+rVV10": {"on_each_member's_sign": {"agree": 4, "disagree": 0}, "on_each_pair's_order": {"agree": 5, "disagree": 0, "too_close_to_tell": 1}, "mean_difference": 0.085, "mean_absolute_difference_as_percent_of_the_mean_size": 5.5, "mean_absolute_difference_in_changes_between_members_as_percent_of_their_mean_size": 25.0}}}, {"quantity": "the wurtzite phase's d33 with its plane clamped, in pm/V", "methods_and_checks": ["DFT, for one domain at 0 K, from structures that the learned potential PET-MAD proposed. Each functional has its own relaxations. Against measurements, the constants d of stress-free cells in r²SCAN+rVV10 had errors of −22 to +28% (9 values) in AlN and its alloys."], "members": [{"member": "Be", "r²SCAN+rVV10": 5.06, "r²SCAN": 4.9, "PBEsol": 5.33, "LDA": 5.37, "HSE06": 4.99}, {"member": "Mg", "r²SCAN+rVV10": 5.76, "r²SCAN": 5.53, "PBEsol": 6.16, "LDA": 6.16, "HSE06": 5.59}, {"member": "Ca", "note": "Its own record lists a doubt. In PBEsol and LDA the wurtzite phase's gap is under 0.6 eV, where a functional's error in the gap can weigh heavily on the responses.", "r²SCAN+rVV10": 7.48, "r²SCAN": 7.07, "PBEsol": 7.92, "LDA": 8.11, "HSE06": 6.93}, {"member": "Sr", "note": "Its own record lists a doubt. In r²SCAN+rVV10 and r²SCAN the wurtzite phase's gap is under 0.6 eV, where a functional's error in the gap can weigh heavily on the responses.", "r²SCAN+rVV10": 6.45, "r²SCAN": 6.52, "HSE06": 7.14}, {"member": "Zn", "note": "Its own record lists a doubt. In PBEsol the wurtzite phase's gap is under 0.6 eV, where a functional's error in the gap can weigh heavily on the responses.", "r²SCAN+rVV10": 4.27, "r²SCAN": 4.08, "PBEsol": 4.44, "LDA": 4.4, "HSE06": 4.18}], "agreement": {"margin": 0.05, "all methods": {"on_each_member's_sign": {"agree": 5, "disagree": 0}, "on_each_pair's_order": {"agree": 9, "disagree": 1}}, "r²SCAN against r²SCAN+rVV10": {"on_each_member's_sign": {"agree": 5, "disagree": 0}, "on_each_pair's_order": {"agree": 10, "disagree": 0}, "mean_difference": -0.184, "mean_absolute_difference_as_percent_of_the_mean_size": 3.7, "mean_absolute_difference_in_changes_between_members_as_percent_of_their_mean_size": 13.2}, "HSE06 against r²SCAN+rVV10": {"on_each_member's_sign": {"agree": 5, "disagree": 0}, "on_each_pair's_order": {"agree": 9, "disagree": 1}, "mean_difference": -0.038, "mean_absolute_difference_as_percent_of_the_mean_size": 5.4, "mean_absolute_difference_in_changes_between_members_as_percent_of_their_mean_size": 33.0}, "PBEsol against r²SCAN+rVV10": {"on_each_member's_sign": {"agree": 4, "disagree": 0}, "on_each_pair's_order": {"agree": 6, "disagree": 0}, "mean_difference": 0.32, "mean_absolute_difference_as_percent_of_the_mean_size": 5.7, "mean_absolute_difference_in_changes_between_members_as_percent_of_their_mean_size": 9.1}, "LDA against r²SCAN+rVV10": {"on_each_member's_sign": {"agree": 4, "disagree": 0}, "on_each_pair's_order": {"agree": 6, "disagree": 0}, "mean_difference": 0.368, "mean_absolute_difference_as_percent_of_the_mean_size": 6.5, "mean_absolute_difference_in_changes_between_members_as_percent_of_their_mean_size": 15.4}}}, {"quantity": "the wurtzite phase's thickness coupling kt², in %", "methods_and_checks": ["DFT, for one domain at 0 K, from structures that the learned potential PET-MAD proposed. Each functional has its own relaxations. Against measurements, the coupling of stress-free cells in r²SCAN+rVV10 had errors of −4 to +94% (7 values) in AlN and its alloys."], "members": [{"member": "Be", "r²SCAN+rVV10": 7.0, "r²SCAN": 6.6, "PBEsol": 7.0, "LDA": 7.7, "HSE06": 7.0}, {"member": "Mg", "r²SCAN+rVV10": 8.8, "r²SCAN": 8.1, "PBEsol": 8.7, "LDA": 9.3, "HSE06": 8.6}, {"member": "Ca", "note": "Its own record lists a doubt. In PBEsol and LDA the wurtzite phase's gap is under 0.6 eV, where a functional's error in the gap can weigh heavily on the responses.", "r²SCAN+rVV10": 10.2, "r²SCAN": 9.2, "PBEsol": 9.9, "LDA": 11.0, "HSE06": 9.4}, {"member": "Sr", "note": "Its own record lists a doubt. In r²SCAN+rVV10 and r²SCAN the wurtzite phase's gap is under 0.6 eV, where a functional's error in the gap can weigh heavily on the responses.", "r²SCAN+rVV10": 6.7, "r²SCAN": 6.6, "HSE06": 7.9}, {"member": "Zn", "note": "Its own record lists a doubt. In PBEsol the wurtzite phase's gap is under 0.6 eV, where a functional's error in the gap can weigh heavily on the responses.", "r²SCAN+rVV10": 5.3, "r²SCAN": 4.8, "PBEsol": 5.0, "LDA": 5.4, "HSE06": 5.3}], "agreement": {"margin": 0.15, "all methods": {"on_each_member's_sign": {"agree": 5, "disagree": 0}, "on_each_pair's_order": {"agree": 9, "disagree": 1}}, "r²SCAN against r²SCAN+rVV10": {"on_each_member's_sign": {"agree": 5, "disagree": 0}, "on_each_pair's_order": {"agree": 9, "disagree": 0, "too_close_to_tell": 1}, "mean_difference": -0.54, "mean_absolute_difference_as_percent_of_the_mean_size": 7.1, "mean_absolute_difference_in_changes_between_members_as_percent_of_their_mean_size": 17.6}, "HSE06 against r²SCAN+rVV10": {"on_each_member's_sign": {"agree": 5, "disagree": 0}, "on_each_pair's_order": {"agree": 9, "disagree": 1}, "mean_difference": 0.04, "mean_absolute_difference_as_percent_of_the_mean_size": 5.8, "mean_absolute_difference_in_changes_between_members_as_percent_of_their_mean_size": 35.3}, "PBEsol against r²SCAN+rVV10": {"on_each_member's_sign": {"agree": 4, "disagree": 0}, "on_each_pair's_order": {"agree": 6, "disagree": 0}, "mean_difference": -0.175, "mean_absolute_difference_as_percent_of_the_mean_size": 2.2, "mean_absolute_difference_in_changes_between_members_as_percent_of_their_mean_size": 6.7}, "LDA against r²SCAN+rVV10": {"on_each_member's_sign": {"agree": 4, "disagree": 0}, "on_each_pair's_order": {"agree": 6, "disagree": 0}, "mean_difference": 0.525, "mean_absolute_difference_as_percent_of_the_mean_size": 6.7, "mean_absolute_difference_in_changes_between_members_as_percent_of_their_mean_size": 13.9}}}, {"quantity": "the wurtzite phase's C33, in GPa", "methods_and_checks": ["DFT, for one domain at 0 K, from structures that the learned potential PET-MAD proposed. Each functional has its own relaxations. Against measurements, the stiffness of stress-free cells in r²SCAN+rVV10 had errors of −16 to +14% (19 values) in AlN and its alloys."], "members": [{"member": "Be", "r²SCAN+rVV10": 320.0, "r²SCAN": 317.0, "PBEsol": 305.0, "LDA": 321.0, "HSE06": 321.0}, {"member": "Mg", "r²SCAN+rVV10": 278.0, "r²SCAN": 277.0, "PBEsol": 260.0, "LDA": 273.0, "HSE06": 280.0}, {"member": "Ca", "note": "Its own record lists a doubt. In PBEsol and LDA the wurtzite phase's gap is under 0.6 eV, where a functional's error in the gap can weigh heavily on the responses.", "r²SCAN+rVV10": 217.0, "r²SCAN": 217.0, "PBEsol": 204.0, "LDA": 213.0, "HSE06": 222.0}, {"member": "Sr", "note": "Its own record lists a doubt. In r²SCAN+rVV10 and r²SCAN the wurtzite phase's gap is under 0.6 eV, where a functional's error in the gap can weigh heavily on the responses.", "r²SCAN+rVV10": 207.0, "r²SCAN": 204.0, "HSE06": 204.0}, {"member": "Zn", "note": "Its own record lists a doubt. In PBEsol the wurtzite phase's gap is under 0.6 eV, where a functional's error in the gap can weigh heavily on the responses.", "r²SCAN+rVV10": 319.0, "r²SCAN": 316.0, "PBEsol": 302.0, "LDA": 321.0, "HSE06": 317.0}], "agreement": {"margin": 1.5, "all methods": {"on_each_member's_sign": {"agree": 5, "disagree": 0}, "on_each_pair's_order": {"agree": 9, "disagree": 0, "too_close_to_tell": 1}}, "r²SCAN against r²SCAN+rVV10": {"on_each_member's_sign": {"agree": 5, "disagree": 0}, "on_each_pair's_order": {"agree": 9, "disagree": 0, "too_close_to_tell": 1}, "mean_difference": -2.0, "mean_absolute_difference_as_percent_of_the_mean_size": 0.7, "mean_absolute_difference_in_changes_between_members_as_percent_of_their_mean_size": 2.4}, "HSE06 against r²SCAN+rVV10": {"on_each_member's_sign": {"agree": 5, "disagree": 0}, "on_each_pair's_order": {"agree": 9, "disagree": 0, "too_close_to_tell": 1}, "mean_difference": 0.6, "mean_absolute_difference_as_percent_of_the_mean_size": 1.0, "mean_absolute_difference_in_changes_between_members_as_percent_of_their_mean_size": 6.1}, "PBEsol against r²SCAN+rVV10": {"on_each_member's_sign": {"agree": 4, "disagree": 0}, "on_each_pair's_order": {"agree": 5, "disagree": 0, "too_close_to_tell": 1}, "mean_difference": -15.8, "mean_absolute_difference_as_percent_of_the_mean_size": 5.6, "mean_absolute_difference_in_changes_between_members_as_percent_of_their_mean_size": 4.9}, "LDA against r²SCAN+rVV10": {"on_each_member's_sign": {"agree": 4, "disagree": 0}, "on_each_pair's_order": {"agree": 5, "disagree": 0, "too_close_to_tell": 1}, "mean_difference": -1.5, "mean_absolute_difference_as_percent_of_the_mean_size": 1.1, "mean_absolute_difference_in_changes_between_members_as_percent_of_their_mean_size": 7.4}}}]}